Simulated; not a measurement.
{"formula": "Be", "space_group": "P6_3/mmc", "property": "surface energy and work function", "of": {"face": "(0 0 0 1)", "termination": "Be, with Be at 1.79 Å beneath it as cut"}, "method": {"name": "r²SCAN on a slab", "program": "dft", "known_error": "In our r²SCAN tests, work functions were 0.2 eV too low on average and up to 0.7 (37 faces of 16 crystals), and five elements' mean surface energies within 21% of measurement; compounds' are untested."}, "notes": ["The surface stress is rough: in our test on one face of a metal, it went from 0.8 to 1.9 N/m with the mesh and the thickness.", "The cut breaks 67.8 Be–Be (2.21 Å) bonds per nm², for the two new faces together.", "The slab is bare and stoichiometric. A learned potential (PET-OMat) chose its cut and starting positions, from which r²SCAN relaxed it. A reconstruction may have been missed, and no other thickness was tried."], "caution": "The crystal's structure or ground state is in some doubt; see the notes after the results.", "structure": {"cell": {"a": 2.261, "c": 3.571}, "sites": [["Be", "2c", "1/3", "2/3", 0.25]], "relaxed_in": "r²SCAN", "starting_structure": "a measured one from the Crystallography Open Database", "slab": {"atoms": 8, "thickness_A": 14.3, "surface_cell": {"a": 2.26, "b": 2.26, "gamma": 120.0}}}, "values": {"surface_energy_J_per_m2": 1.8, "work_function_eV": 5.39, "tensile_surface_stress_averaged_over_directions_N_per_m": 3.5, "outer_atoms_move_out_from_slab_middle_A": {"Be": 0.08}}, "measured": ["The measured work function is 4.98 eV, by photoemission, on an evaporated film (Gustafsson et al., Journal of Physics F: Metal Physics, 1974).", "A measured value depends on the face, and on how clean and flat the surface was.", "Measured on Be (hcp, P63/mmc): mean surface energy 1 J/m².", "Measured: work function 5.1 eV (single crystal, (0001) face, photoelectric)."], "ground_state": {"method": "r²SCAN", "program": "dft", "energy_above_hull_meV_per_atom": 0, "magnetic_order": "none"}, "notes_on_the_results": {"notes": ["The remaining notes are on the crystal's structure and ground state.", "Learned potentials relaxed some other structures of this formula and put them higher, and DFT didn't calculate them, so one may still be lower."]}, "run_times": {"this_property": ["The learned potential PET-OMat, first guess at the structure, which DFT may not use (2 atoms): 9 s on 4 vCPUs (AMD EPYC).", "The learned potential PET-OMat, screening and relaxations of candidate slabs, 3 runs (at most 112 atoms): from 26 s (1 face) to 72 s (12 faces) on 16 vCPUs (AMD EPYC), summing to 2.1 min.", "r²SCAN relaxation in a fixed cell (8 atoms, 256 k-points, cell with vacuum, 4 steps): 7 s on 4 vCPUs (AMD EPYC).", "r²SCAN relaxation in a fixed cell, 2 runs (cell with vacuum, 4 steps): 9 s (16 atoms, 176 k-points) and 13 s (18 atoms, 144 k-points) on 16 vCPUs (AMD EPYC).", "r²SCAN single point, 4 runs: from 5 s (2 atoms, 10,944 k-points) to 20 s (2 atoms, 11,856 k-points) on 4 vCPUs (AMD EPYC), summing to 44 s.", "r²SCAN single point, 2 runs (cell with vacuum): 9 s (16 atoms, 384 k-points) and 17 s (18 atoms, 312 k-points) on 16 vCPUs (AMD EPYC).", "Together these used 51 vCPU-minutes.", "These runs were for 3 cuts of its faces together."]}}